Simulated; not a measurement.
{"conductor": "Au (fcc)", "boundary": "Σ11 (113)[1-10] symmetric tilt boundary", "disorientation_deg": 50.5, "series": ["The resistance of grain boundaries in Au (fcc): symmetric tilt about [1-10]", "The resistance of grain boundaries in Au (fcc): symmetric tilt about [11-2]", "The resistance of grain boundaries in Au (fcc): the misorientation of the (113) twin, on other planes through [1-10]", "The resistance of the Σ11 (113)[1-10] symmetric tilt boundary in cubic conductors"], "method": "Landauer transmission at zero bias between two semi-infinite perfect crystals, from plane-wave PAW DFT in our DFT code, in r²SCAN, PBEsol, LAK (the meta-GGA of Lebeda, Aschebrock and Kümmel) and PBEsol+SOC (with spin–orbit coupling), all on one structure. The junction's potential comes from a slab of 39 atoms, with about 15 Å or more of each crystal, k-points that span 38 Å or more, a Gaussian smearing of 0.1 eV and no search for lower electronic states. Each crystal's potential comes from a bulk run of its own. The plane waves fade out smoothly around 420 eV in r²SCAN, 330 eV in PBEsol, 570 eV in LAK and 330 eV in PBEsol+SOC. The conductance per area, G, is averaged over the electrons' energies at 300 K, with the atoms at rest, and is summed over 2,247 inequivalent k-points in r²SCAN, which the program refined. With G₁ and G₂ the perfect crystals' ballistic conductances, the specific resistance is 1/G − (1/G₁ + 1/G₂)/2, a formula that takes the arriving electrons' directions to be randomised. 1 fΩ m² is 10⁻¹⁵ Ω m². In r²SCAN, PBEsol, LAK and PBEsol+SOC we left out the program's second self-consistent run, at 300 K and on refined k-points.", "structure_found_by": "The clean boundary is flat, ordered and at 0 K. 3,383 trials on interatomic potentials, ranked by the learned potential PET-MAD, proposed its forms. r²SCAN relaxed the best in a periodic bicrystal, whose boundaries are about 14 Å apart, and this is the lowest that ended soundly, or the simplest that ties with it. It was then set between two perfect crystals at r²SCAN's lattice, which were held at the offset of that bicrystal's grains, and r²SCAN relaxed the 19 Å between them again, in a slab with about 7 Å or more of each.", "tests": "On 15 ordered grain boundaries in 11 conductors, 25 Å of each crystal in the slab changed the resistance by at most 0.5%. Relaxing a region about 10 Å thicker around each of those boundaries changed its resistance by at most 2%. As a second code, SIESTA with TBtrans repeated 200 of our smaller ordered boundaries in PBEsol, on the same structures and by the same formula. Of those, 95 had a guest, and 183 were drawn at random. It gave no result on 2 more. Our DFT code's whole resistance differed from SIESTA's by a median 1.3%, and by at most 20%.", "lab_check": "This method missed its lab check. As a share of what measured polycrystals show for each boundary crossed, which is itself uncertain by up to twofold, the median resistance of clean coincidence boundaries was about 90% in Al, 20% in Cu and 20% in Ni. Against less certain measurements it was about 50% in Au and 80% in Mo. Aluminium's coherent twin resisted 9 times as much as in its one measurement, in each of two programs. Earlier studies by this method missed too, as real boundaries in bulk metals resisted more than the calculated ones.", "results": {"r²SCAN": {"specific_resistance_fOhm_m2": 0.0673, "conductance_per_fOhm_m2": 0.8286, "perfect_crystal's_ballistic_conductance_per_fOhm_m2": 0.878, "percent_of_channels_reflected": 5.58, "program's_estimate_of_the_k_sum's_error_in_the_conductance_percent": 0.2}, "PBEsol": {"specific_resistance_fOhm_m2": 0.0727, "conductance_per_fOhm_m2": 0.8243, "perfect_crystal's_ballistic_conductance_per_fOhm_m2": 0.877, "percent_of_channels_reflected": 5.99, "program's_estimate_of_the_k_sum's_error_in_the_conductance_percent": 0.2}, "LAK": {"specific_resistance_fOhm_m2": 0.0627, "conductance_per_fOhm_m2": 0.8321, "perfect_crystal's_ballistic_conductance_per_fOhm_m2": 0.878, "percent_of_channels_reflected": 5.22, "program's_estimate_of_the_k_sum's_error_in_the_conductance_percent": 0.2}, "PBEsol+SOC": {"specific_resistance_fOhm_m2": 0.0829, "conductance_per_fOhm_m2": 0.8171, "perfect_crystal's_ballistic_conductance_per_fOhm_m2": 0.876, "percent_of_channels_reflected": 6.77, "program's_estimate_of_the_k_sum's_error_in_the_conductance_percent": 0.3}}, "range_across_methods_as_percent_of_their_mean": 28.3, "resistivity_that_one_such_boundary_across_a_line_every_10_nm_would_add_uOhm_cm": {"r²SCAN": 0.673, "PBEsol": 0.727, "LAK": 0.627, "PBEsol+SOC": 0.829}, "copper_calculated_likewise": {"boundary": "Σ11 (113)[1-10] symmetric tilt boundary", "specific_resistance_fOhm_m2": {"r²SCAN": 0.065, "PBEsol": 0.065, "LAK": 0.067}, "this_boundary's_over_that": {"r²SCAN": 1.0, "PBEsol": 1.1, "LAK": 0.94}}, "the_boundary": {"about": "In r²SCAN, for the clean boundary in the periodic bicrystal. A bond joins atoms within 3.52 Å. An atom is disturbed if its neighbours lie, as a root mean square, over a tenth of the shortest bond from their places in either grain. So small an energy is sensitive to the k-points. ", "lattice_constants_A": [4.124, 4.124, 4.124], "energy_J_m2": 0.129, "excess_volume_A3_per_A2": 0.14, "repeat's_area_A2": 14.1, "the_boundary's_plane_is": "a mirror", "disturbed_atoms_per_nm2": 21.3, "net_bonds_missing_per_nm2": 7.1, "shortest_distances_A": {"bicrystal": {"Au–Au": 2.74}, "bulk": {"Au–Au": 2.92}}}, "its_electrons": {"method": "r²SCAN", "percent_reflected_at_0.15_eV_below_the_Fermi_level_at_it_and_0.15_eV_above": [4.6, 5.6, 6.8], "least_and_most_Bader_charge_e": {"between_the_crystals": {"Au": [-0.01, 0.0]}, "in_the_lower_crystal": {"Au": 0.0}}}, "structure": {"repeat_in_the_plane_A": [[2.9164, 0.0, 0.0], [1.4582, 4.8364, 0.0]], "lower_crystal": {"fills_the_heights_below_A": 4.424, "vectors_A": [[-2.9164, 0.0, 0.0], [1.4582, -4.8364, 0.0], [1.4582, -2.1984, 1.2436]], "atoms_A": [["Au", 0.729, 1.099, 6.289]]}, "atoms_between_A": [["Au", 2.187, 3.287, 5.035], ["Au", 0.729, 1.079, 6.297], ["Au", 3.646, 3.705, 7.515], ["Au", 2.187, 1.51, 8.795], ["Au", 2.187, 4.133, 9.987], ["Au", 0.729, 1.934, 11.306], ["Au", 3.646, 4.562, 12.451], ["Au", 2.187, 2.351, 13.822], ["Au", 3.646, 4.562, 15.192], ["Au", 0.729, 1.934, 16.338], ["Au", 2.187, 4.133, 17.657], ["Au", 2.187, 1.51, 18.849], ["Au", 3.646, 3.705, 20.128], ["Au", 0.729, 1.079, 21.346], ["Au", 2.187, 3.287, 22.609]], "upper_crystal": {"fills_the_heights_above_A": 23.22, "vectors_A": [[2.9164, 0.0, 0.0], [-1.4582, 4.8364, 0.0], [-1.4582, 2.1984, 1.2436]], "atoms_A": [["Au", 3.646, 3.737, 20.111]]}}, "run_times": ["r²SCAN relaxation between two leads, in our DFT code (27 atoms): 23 s on 16 vCPUs (AMD EPYC).", "r²SCAN transmission in our DFT code (39 atoms): 679 s on 16 vCPUs (Intel Xeon 6975P-C).", "PBEsol transmission in our DFT code (39 atoms): 457 s on 16 vCPUs (Intel Xeon 6975P-C).", "LAK transmission in our DFT code (39 atoms): 833 s on 16 vCPUs (AMD EPYC).", "PBEsol+SOC transmission in our DFT code (39 atoms): 1,467 s on 32 vCPUs (AMD EPYC)."]}